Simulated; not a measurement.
{"formula": "ScNiPtZn", "space_group": "F-43m", "property": "relaxed structure and formation energy", "method": {"name": "r²SCAN", "program": "our DFT code", "known_error": "On alloys and other crystals with few anions or none in our tests, it missed measured formation enthalpies by 0.05 eV per atom and volumes by 1.5% on average. Its competing phases and elements may have used any of our builds. Put on one zero, their energies agreed within 0.13 meV per atom in nine of ten, but about one magnetic run in fifty ended in another state."}, "notes": ["A learned potential took the relaxation's first steps, and DFT finished it. No distortion of lower symmetry was looked for, except any that an order of spins or orbitals brings, so the crystal may be unstable against one.", "The values with spin–orbit coupling rest on a further run, with no atom moved. All the others leave it out. In our tests on six compounds, our DFT code and VASP differed by 0.01 eV per atom on average in the coupling's effect on the formation energy.", "The hull is built from a list of measured and predicted phases of these elements, in the same method. Most of those were relaxed by a learned potential and then loosely by DFT, which in a few left the potential's cell as it was.", "In our tests the cohesive energies of 22 transition metals missed by 0.4 eV per atom on average, and a compound carries its elements' errors in proportion.", "The states at the Fermi level are averaged over about 0.1 eV.", "The formation energy is relative to hcp Sc (ferromagnetic in r²SCAN, unlike the real metal; the moments lower that metal by about 40 meV per Sc atom), ferromagnetic fcc Ni, fcc Pt and hcp Zn.", "Our list of phases has no other structure of this formula, so none was compared."], "values": {"formation_energy_eV_per_atom": -0.71, "energy_above_hull_meV_per_atom": 76, "cohesive_energy_eV_per_atom": 4.67, "band_gap_eV": 0.0, "states_at_fermi_level_per_eV_per_atom": 0.57, "unenhanced_sommerfeld_coefficient_mJ_per_K2_per_mol_of_atoms": 1.34, "density_g_per_cm3": 10.26, "volume_Å3_per_atom": 14.73, "magnetic_order": "none", "formation_energy_with_spin_orbit_eV_per_atom": -0.697, "band_gap_with_spin_orbit_eV": 0.0, "states_at_fermi_level_with_spin_orbit_per_eV_per_atom": 0.57, "dimensions_of_bonding": 3, "is_polar": false, "nearest_neighbours_Å": {"Pt–Zn": 2.67, "Sc–Ni": 2.67}, "neighbours": {"Sc": "4 Ni at 2.67 Å, 4 Pt at 2.67 Å and 6 Zn at 3.09 Å", "Ni": "4 Sc at 2.67 Å, 4 Zn at 2.67 Å and 6 Pt at 3.09 Å", "Pt": "4 Zn at 2.67 Å, 4 Sc at 2.67 Å and 6 Ni at 3.09 Å", "Zn": "4 Pt at 2.67 Å, 4 Ni at 2.67 Å and 6 Sc at 3.09 Å"}, "lowest_mixture_of_other_formulas": [{"formula": "NiZn", "space_group": "P4/mmm", "share_of_atoms": 0.5, "formation_energy_eV_per_atom": -0.254, "structure_is_from": "the Materials Project"}, {"formula": "ScPt", "space_group": "Cmcm", "share_of_atoms": 0.5, "formation_energy_eV_per_atom": -1.32, "structure_is_from": "OQMD"}], "energy_above_that_mixture_meV_per_atom": 76}, "structure": {"cell": {"a": 6.176}, "sites": [["Sc", "4a", 0, 0, 0], ["Ni", "4c", 0.25, 0.25, 0.25], ["Pt", "4d", 0.75, 0.75, 0.75], ["Zn", "4b", 0.5, 0.5, 0.5]], "relaxed_in": "r²SCAN", "before_relaxation": {"source": "a calculated one from the Open Quantum Materials Database", "space_group": "F-43m", "cell": {"a": 6.23}, "sites": [["Sc", "4a", 0, 0, 0], ["Ni", "4c", 0.25, 0.25, 0.25], ["Pt", "4d", 0.75, 0.75, 0.75], ["Zn", "4b", 0.5, 0.5, 0.5]]}}, "notes_on_the_results": {"notes": ["The ScPt in the mixture lies 15 meV per atom below a measured form, which is in space group Pm-3m (COD 1523662).", "No lower state came from starting with parallel or opposed spins. The first, coarse run had moments, which died in the relaxation."]}, "run_times": {"relaxation_and_ground_state": ["The learned potential PET-OMat, first guess at the structure, which DFT may not use (4 atoms): 10 s on 4 vCPUs (Intel Xeon).", "Our DFT code, r²SCAN single point, 7 runs: from 6 s (4 atoms, 8×8×8 k-mesh, light settings) to 24 s (8 atoms, 256 k-points, spin-polarised, light settings) on 4 vCPUs (Intel Xeon), summing to 91 s.", "Our DFT code, r²SCAN relaxation, 3 runs (4 atoms): from 17 s to 28 s (both of those: 9×9×9 k-mesh, spin-polarised, 5 steps) on 4 vCPUs (Intel Xeon), summing to 70 s.", "Our DFT code, r²SCAN single point with band energies (4 atoms, 9×9×9 k-mesh, bands at 132 k-points): 19 s on 4 vCPUs (Intel Xeon).", "Our DFT code, r²SCAN single point with density of states (4 atoms, 13×13×13 k-mesh): 14 s on 4 vCPUs (Intel Xeon).", "Our DFT code, r²SCAN+SOC single point with density of states (4 atoms, 13×13×13 k-mesh): 6 s on 16 vCPUs (AMD EPYC).", "Together these used 15 vCPU-minutes."]}}